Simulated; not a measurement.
{"formula": "Sr3Cu2O4Cl2", "space_group": "I4/mmm", "property": "band gap and magnetic moments under pressure", "method": {"name": "r²SCAN, from cells of slightly less and more volume with the shape and atoms relaxed, at 0 K", "program": "dft", "known_error": "In our tests of r²SCAN on nine mostly stiff crystals without moments, the gap's dE/d ln V was on average 1.0 eV from the measured one and its dE/dP 7 meV per GPa, though a soft crystal's error per GPa can be many times that, and those tests say nothing of a magnet's slopes."}, "notes": ["The remaining notes are on the crystal's structure and ground state.", "r²SCAN can choose the wrong magnetic order, or give one to a crystal that really has none."], "caution": "Some of these results are doubtful; see the notes after them.", "values": {"gap_slope_with_pressure_meV_per_GPa": 2.1, "gap_slope_with_log_volume_eV": -0.12, "least_direct_gap_slope_with_log_volume_eV": -0.75, "log_moment_slope_with_log_volume": 0.1, "hydrostatic_bulk_modulus_GPa": 59.0}, "structure": {"cell": {"a": 3.938, "c": 22.696}, "sites": [["Sr", "2a", 0, 0, 0], ["Sr", "4e", 0, 0, 0.1497], ["Cu", "4e", 0, 0, 0.4256], ["O", "8g", 0, 0.5, 0.0761], ["Cl", "4e", 0, 0, 0.2979]], "relaxed_in": "r²SCAN", "starting_structure": "a calculated one, made by putting other elements into a structure from the Materials Project or the Crystallography Open Database and relaxing it with the learned potential PET-OMat"}, "ground_state": {"method": "r²SCAN", "program": "dft", "energy_above_hull_meV_per_atom": 0, "band_gap_eV": 0.37, "magnetic_order": "antiferromagnetic"}, "notes_on_the_results": {"notes": ["With 1% less and more volume (steps of 0.01 in ln V), and the shape and atoms relaxed, in the same magnetic order, the pressure changes by +0.64 and −0.54 GPa, which is a bulk modulus of 59.0 GPa. Each 1% of volume changes a by 0.12% and c by 0.75%.", "The r²SCAN gap changes by +2 meV when squeezed and by −1 meV when stretched, so dE/d ln V is −0.12 eV and dE/dP is 2.1 meV per GPa.", "The least direct gap changes by +8 meV when squeezed and by −7 meV when stretched, so its dE/d ln V is −0.75 eV and its dE/dP is 12.6 meV per GPa.", "The integral of the spin density's size, which is 0.12 μB per atom, changes by −0.10% when squeezed and by +0.10% when stretched, so d ln m/d ln V is 0.10.", "A slope of under 1 eV in the volume is within the method's error, so even its sign is unsure.", "The remaining notes are on the crystal's structure and ground state.", "Without a U, the gap in r²SCAN of a compound with moments on an open d shell can be several times too narrow."]}, "run_times": {"this_property": ["r²SCAN relaxation in a fixed cell, 8 runs (22 atoms, 128 k-points, spin-polarised): from 21 s (5 steps) to 3.8 min (4 steps) on 16 vCPUs, summing to 8.3 min.", "r²SCAN single point with band energies, 3 runs (22 atoms, 128 k-points, bands at 29 k-points, spin-polarised): 24 to 41 s each on 16 vCPUs (Intel Xeon), summing to 95 s.", "Together these used 2.6 vCPU-hours."]}}